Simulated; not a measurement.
{"formula": "YSnGe", "space_group": "Cmcm", "property": "Mössbauer parameters", "of": {"nucleus": "119Sn"}, "method": {"name": "r²SCAN", "program": "dft", "known_error": "In our tests its isomer shifts missed 27 measured ones by 0.12 mm/s on average, and its splittings were typically a quarter off, and too large for tin(II)."}, "notes": ["The parameters are for atoms at rest. Velocities are for the γ ray of 23.87 keV. The splitting has the sign of eQVzz, for the excited level's tabulated quadrupole moment Q of −132 mb (Stone, IAEA, INDC(NDS)-0833, 2021).", "The isomer shift is against CaSnO₃ or SnO₂, from the density at the nucleus by a straight line that is fitted to the measured shifts of 27 sites. How well it ranks similar crystals hasn't been tested.", "Spin–orbit coupling is left out, which can move the gradients at and beside Sn. In our tests it moved some heavy elements' by next to nothing, and Bi's in Bi₂Se₃ by over half."], "values": {"sites": {"Sn": {"isomer_shift_mm_per_s": 2.09, "quadrupole_splitting_mm_per_s": 1.48, "Vzz_1e21_V_per_m2": -17.7, "asymmetry": 0.17, "Vzz_axis": "along b"}}}, "structure": {"cell": {"a": 4.244, "b": 16.739, "c": 4.034}, "sites": [["Y", "4c", 0, 0.096, 0.25], ["Sn", "4c", 0, 0.7439, 0.25], ["Ge", "4c", 0, 0.4504, 0.25]], "relaxed_in": "r²SCAN", "starting_structure": "a calculated one from the Materials Project"}, "ground_state": {"method": "r²SCAN", "program": "dft", "energy_above_hull_meV_per_atom": 0, "magnetic_order": "none"}, "notes_on_the_results": {"notes": ["By Löwdin's projections, Sn's valence shell holds 1.38 s and 2.72 p electrons, of which the p orbital along the axis of Vzz holds 1.10 electrons, and the two across it 0.81 each on average. These counts move charge from anions to cations, so they compare only between sites with like neighbours, and to about 0.03 electron. In our tests such counts followed large changes of a gradient, but not always those of about 10%. In a few test crystals an s electron was worth about +3.6 mm/s of shift, and a p electron −0.4."]}, "run_times": {"this_property": ["r²SCAN single point with electric field gradients, 2 runs (6 atoms): 11 s (1,404 k-points) and 29 s (2,816 k-points) on 16 vCPUs (AMD EPYC).", "r²SCAN single point (6 atoms, 576 k-points): 22 s on 4 vCPUs (AMD EPYC).", "Together these used 12 vCPU-minutes."]}}